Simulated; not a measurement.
{"formula": "Sr2Os3B5", "space_group": "C2", "property": "plasma frequency and Fermi velocity", "method": {"name": "r²SCAN", "program": "The DFT code and BoltzTraP2 26.3.1", "known_error": "In our tests on 28 metals, its plasma frequencies missed the measured ones by 13% in the median and were mostly too high, most of all in the magnets Fe and FeSn, at 1.7 and 2.6 times the measured."}, "notes": ["BoltzTraP2 interpolated the bands from 409 irreducible k-points. The sums over the Fermi surface are at 300 K, without spin–orbit coupling. The plasma frequency is Drude's, unscreened. All electrons are taken to have one mean free path λ, which isn't calculated. Correlations that make electrons heavier are left out."], "values": {"plasma_frequency_eV": 2.67, "rms_fermi_velocity_1e5_m_per_s": 3.37, "resistivity_times_mean_free_path_1e-16_ohm_m2": 25.3, "lowest_plasma_frequency_eV": 2.02, "highest_plasma_frequency_eV": 3.04, "resistivity_times_mean_free_path_along_best_axis_1e-16_ohm_m2": 19.5, "resistivity_times_mean_free_path_along_worst_axis_1e-16_ohm_m2": 38.4}, "structure": {"cell": {"a": 10.841, "b": 4.087, "c": 7.984, "beta": 124.19}, "sites": [["Sr", "4c", 0.1636, 0, 0.7694], ["Os", "2a", 0, 0.7771, 0], ["Os", "4c", 0.1349, 0.5102, 0.4069], ["B", "2b", 0, 0.5017, 0.5], ["B", "4c", 0.0339, 0.2721, 0.1228], ["B", "4c", 0.1467, 0.9916, 0.3143]], "relaxed_in": "r²SCAN", "starting_structure": "a calculated one, made by putting other elements into a structure from the Materials Project or the Crystallography Open Database and relaxing it with the learned potential PET-OMat"}, "ground_state": {"method": "r²SCAN", "program": "dft", "energy_above_hull_meV_per_atom": 0, "magnetic_order": "none"}, "notes_on_the_results": {"notes": ["The plasma frequency is 3.04 eV along b, 2.83 at 10° from a and 2.02 at 10° from the normal to the ab plane, with a root mean square of 2.67. On their own k-mesh, these sums have 0.35 states per eV and atom at the Fermi level.", "The resistivity times λ is 19.5 × 10⁻¹⁶ Ω m² along b, 24.3 at 7° from a and 38.4 at 7° from the normal to the ab plane, with a harmonic mean of 25.3."]}, "run_times": {"this_property": ["r²SCAN single point with band energies, 3 runs (10 atoms, 300 k-points): from 15 s (bands at 144 k-points) to 32 s (bands at 320 k-points) on 16 vCPUs (Intel Xeon), summing to 69 s.", "BoltzTraP2, band interpolation and Boltzmann transport, 2 runs (10 atoms, 3 bands): 3 s (144 irreducible k-points) and 4 s (409 irreducible k-points) on 4 vCPUs (AMD EPYC).", "Together these used 19 vCPU-minutes."]}}